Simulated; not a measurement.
{"film": "amorphous In–Ga oxide (In:Ga = 1:1)", "defect": "one H in an oxygen vacancy", "method": "Plane-wave PAW DFT in VASP 6.6.1, with the potentials In_d, Ga_d_GW, Zn, O and H, at 450 eV, in a periodic amorphous cell of about 72 metal atoms, made self-consistent at the one k-point (¼, ¼, ¼). Each run begins with a rough one in PBEsol, which in a charged cell gives a BRMIX warning, as it starts from neutral atoms. Every run is a single point at a structure that r²SCAN relaxed in our DFT code, in a cell that a learned potential had quenched. A defect's structure is a minimum from a search about one site. It needn't be the lowest there, nor its charge the stable one. The cell has one defect for about 100 O, and a uniform background cancels any charge. Its O are matched to the perfect film's by the least movement, which also names any vacant site, and a distance from the defect is from the nearest of that site and its H. r²SCAN and LAK are meta-GGAs, and HSE06 is a screened hybrid. A shift is a core electron's binding energy, as XPS sees it, less its element's mean in the perfect cell. An initial-state shift has no hole, and is that of the depth of r²SCAN's 1s level, for the metals too. A shift with the hole comes from the cost in total energy of taking an electron from one atom's O 1s, In 3d, Ga 2p or Zn 2p shell and out of the cell, while the valence electrons relax, without spin, and the atoms and the other core electrons are held. That cost less the 1s level's depth is set against its mean over eight O, or two atoms of that metal, drawn at random from the perfect cell, and the difference is added to the initial-state shift. A defect's cell is aligned with the perfect one on the levels of the half of the atoms that lie furthest from the defect. The atoms described are any hydroxyl's O, the nearest metal to any H on metal and, where electrons are trapped, the nearby metal or pair of metals whose spheres gain most s electrons in r²SCAN. Beside an H, those must also match the metals that hold the electrons in our DFT code. If that leaves no O or no metal, the most changed one is added, which is that within 4 Å whose 1s level the defect moves most, up or down. In, Ga and Zn count as bonded to O within 2.65, 2.35 and 2.5 Å, and to H within 2.45, 2.2 and 2.25, and H to O within 1.3.", "film's_making": "The film is modelled by 8 cubic, periodic and stoichiometric cells of 180 atoms, with no surface and no hydrogen of their own. A learned potential cooled each from a melt, at 10 K/ps from 1,900 to 700 K, at no pressure. r²SCAN relaxed the cells to zero pressure, though a cube keeps a shear stress of about 1 GPa, and aged them: it put a vacancy (neutral, and +2) or a proton at each O, or a hydride beside each metal atom, relaxed, undid that and relaxed again, and kept any form that was over 0.04 eV lower with no O–O or metal–metal bond. A wider search can still find lower ones. A sputtered or ALD film isn't made so, and its structure may differ.", "known_errors": "An initial-state shift can have the wrong sign beside a defect: in our first 450 or so defects, r²SCAN's hole added 0.4 to 1.0 eV at a hydroxyl, and took 0.3 to 1.0 eV from a metal with trapped electrons, 0.2 ± 0.1 from a hydride's metal and 0.1 ± 0.2 from an O beside a vacancy. Beside a charged defect that was alone, with no free carriers, the shifts would be roughly 0.2 eV higher for each positive charge and lower for each negative one, which can be 100% of them, and that isn't added. The few drawn atoms leave the zero of the shifts with a hole unsure by about 0.04 eV, or 8% of a shift of 0.5 eV. In five defects' cells, a cutoff of 600 eV or four k-points moved r²SCAN's shifts by at most 0.01 eV, or 2% of their mean size. Between gases, such shifts were within about 5% of those of PySCF with all electrons, though each metal had only two or three gases. No larger cell was tried, and no second code has repeated a film.", "lab_check": "Against hydroxyls' measured O 1s shifts in eight crystalline hydroxides and oxyhydroxides, r²SCAN's were 14% (0.16 eV) off on average, mostly too small, which passes our bar of 25%. LAK's and HSE06's were 12% off. In amorphous InGaZnO₄, ZnGa₂O₄ and ZnAl₂O₄, seven separations of O 1s from a metal's line, less the same in that metal's own oxide, were 92% (0.23 eV) off in r²SCAN, which misses that bar, though the sources themselves scatter by 0.1 to 0.3 eV. The shifts of metal–metal bonds in GaSe and InSe had the right sign and were 33% too small, but are too few for a test. No shift at a vacancy or a hydride was checked.", "series": "XPS shifts: single H atoms in oxygen vacancies in amorphous In–Ga oxide (In:Ga = 1:1)", "cell": {"name": "cell 8, site 73", "atoms_with_no_defect": "In36 Ga36 O108", "side_Å": 13.16, "film's_density_g/cm³": 6.02}, "charge": "−1", "hydrogen_is": "H on metal", "metals_about_the_vacant_site_in_the_perfect_film": "In2Ga", "atoms_within_4_Å_of_the_defect_or_described_below,_by_their_numbers_in_this_cell,_xyz_in_Å": "the vacant site: 0.18 0.13 -0.34; H 179: 0.00 0.00 0.00; Ga 62: 0.45 -0.13 1.49; In 12: -1.98 -0.30 -1.00; In 16: 1.48 -0.20 -2.42; O 162: -2.50 0.68 0.73; O 166: 2.33 -0.10 1.64; O 170: -0.45 0.96 2.66; O 161: -1.04 -1.25 -2.59; O 89: -1.68 -2.41 -0.13; O 99: 0.22 -1.62 2.51; O 106: 1.53 -2.77 -0.03; O 96: -1.79 1.74 -2.28; O 176: -0.02 3.37 0.46; O 121: 2.59 2.46 0.02; In 5: -0.21 -3.18 1.21; In 2: -1.45 2.56 1.84; Ga 64: 2.82 1.66 1.70; In 35: -1.16 3.48 -1.26; In 8: 3.31 -1.87 0.60; O 95: 3.62 0.23 -2.03; Ga 46: 3.50 1.94 -1.48", "about_this_form": ["A wider search in r²SCAN has since found a lower form at this site and charge.", "In r²SCAN this form's highest filled level lies over the conduction edge or within 0.3 eV of it, so in a larger cell the band may take its electrons.", "Its H is bonded as at charge +1, and metals nearby trap the two further electrons. Except in Ga-rich films with no In, such forms nearly always lie over their site's form at +1 in HSE06, even with the Fermi level at the conduction edge."], "atoms": [{"line": "O 1s of atom 106", "is": "the most changed O within 4 Å", "neighbours_(and_how_many_O_each_metal_has)": "In at 2.09 Å (6 O), In at 2.18 Å (5 O), In at 2.23 Å (6 O)", "from_the_defect_Å": 3.17, "in_the_perfect_film": "In at 2.15 Å (6 O), In at 2.15 Å (5 O), In at 2.29 Å (5 O)", "moved_from_there_Å": 0.32, "initial-state_shift_in_r²SCAN_eV": -0.95, "of_which_the_change_from_the_perfect_film_eV": -0.67, "shift_with_the_hole_eV": {"r²SCAN": -1.33, "LAK": -1.35, "HSE06": -1.39}}, {"line": "Ga 2p of atom 62", "is": "the nearest metal to an H on metal", "neighbours": "O at 1.82, 1.84 and 1.88 Å; H at 1.56 Å; nearest metal Ga at 2.98 Å", "from_the_defect_Å": 1.56, "in_the_perfect_film": "O at 1.83, 1.83, 1.84 and 1.89 Å; nearest metal Ga at 2.93 Å", "moved_from_there_Å": 0.12, "initial-state_shift_in_r²SCAN_eV": 0.07, "of_which_the_change_from_the_perfect_film_eV": 0.15, "shift_with_the_hole_eV": {"r²SCAN": -0.18, "LAK": -0.21, "HSE06": -0.22}}, {"line": "In 3d of atom 16", "is": "a metal with a share of the trapped electrons", "neighbours": "O at 2.12 and 2.22 Å; nearest metal Ga at 3.09 Å", "from_the_defect_Å": 2.48, "in_the_perfect_film": "O at 2.05, 2.11, 2.13, 2.15 and 2.37 Å; nearest metal In at 3.26 Å", "moved_from_there_Å": 1.07, "s_electrons_gained_in_r²SCAN": 0.35, "initial-state_shift_in_r²SCAN_eV": -0.15, "of_which_the_change_from_the_perfect_film_eV": -0.43, "shift_with_the_hole_eV": {"r²SCAN": -0.87, "LAK": -0.9, "HSE06": -0.95}}], "other_atoms_within_4_Å": {"columns": "the atom (and its neighbours), its distance from the defect in Å, its initial-state shift in r²SCAN, and the change in that from the perfect film, in eV", "rows": ["In 12 (5 O and 1 H, was 6 O) 2.24 0.56 0.40", "O 162 (In2Ga) 2.69 0.00 0.18", "O 166 (InGa2) 2.85 0.41 -0.03", "O 170 (InGa2) 2.87 0.04 0.01", "O 161 (In2Ga, was In3Ga) 2.91 0.27 -0.30", "O 89 (In4) 2.94 0.35 -0.08", "O 99 (In2Ga) 3.00 -0.27 0.01", "O 96 (In3Ga) 3.20 0.66 0.04", "O 176 (In3) 3.34 -0.19 0.11", "O 121 (InGa2) 3.37 0.37 0.01", "In 5 (5 O) 3.41 -0.22 -0.18", "In 2 (6 O) 3.47 0.30 0.08", "Ga 64 (4 O) 3.67 -0.08 -0.01", "In 35 (5 O) 3.72 -0.06 0.05", "In 8 (6 O) 3.84 -0.03 -0.16", "O 95 (InGa2) 3.84 -0.43 -0.38", "Ga 46 (4 O) 3.95 0.07 -0.11"]}, "initial-state_shifts_in_r²SCAN_of_the_cell's_107_O": {"mean_change_from_the_perfect_film_of_the_11_within_4_Å_eV": -0.1, "greatest_eV": {"here": 0.86, "at_the_same_sites_in_the_perfect_film": 0.91}, "number_over_+0.8_eV": {"here": 2, "at_the_same_sites_in_the_perfect_film": 3}}, "rough_addition_to_the_shifts_beside_the_defect_if_it_were_alone,_with_no_background_or_free_carriers,_as_a_point_charge_in_the_film's_calculated_static_permittivity_eV": -0.2, "mean_seconds_for_one_hole_on_16_vCPUs,_with_the_last_two_starting_from_r²SCAN's_orbitals": {"the start in PBEsol": 309, "r²SCAN": 518, "LAK": 651, "HSE06": 3116}, "run_times": ["r²SCAN ground state, with core levels and field gradients, in VASP, 2 runs (180 atoms): 508 to 702 s each on 16 vCPUs (AMD EPYC).", "single points with a core hole in r²SCAN, then LAK, then HSE06, in VASP, 3 runs (180 atoms): 4,453 to 4,862 s each on 16 vCPUs (AMD EPYC).", "LAK ground state, with core levels and field gradients, in VASP (180 atoms): 598 s on 16 vCPUs (Intel Xeon).", "HSE06 ground state, with core levels and field gradients, in VASP (180 atoms): 2,423 s on 16 vCPUs (AMD EPYC)."]}